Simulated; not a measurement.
{"formula": "BaCuSn2Se4", "space_group": "Cmcm", "property": "band gap", "method": {"name": "HSE06, without phonons or spin–orbit coupling, but for the values that name the coupling", "program": "dft", "known_error": "In our tests HSE06 closed several narrow gaps, of up to 0.3 eV, and an optical one of 0.75 eV. A zero can also be false where the real crystal has a lower symmetry."}, "notes": ["The calculation keeps the crystal's symmetry, so it could miss a gap that needs orbitals or charges to order, or atoms to pair."], "structure": {"cell": {"a": 4.233, "b": 13.649, "c": 14.489}, "sites": [["Ba", "4c", 0, 0.1071, 0.25], ["Cu", "4c", 0, 0.8396, 0.25], ["Sn", "8f", 0, 0.3672, 0.056], ["Se", "4a", 0, 0, 0], ["Se", "4c", 0, 0.4247, 0.25], ["Se", "8f", 0, 0.2711, 0.6168]], "relaxed_in": "r²SCAN+rVV10", "starting_structure": "a calculated one from the Alexandria database"}, "values": {"band_gap_eV": 0.0, "band_gap_with_spin_orbit_eV": 0.0}, "ground_state": {"method": "r²SCAN+rVV10", "program": "dft", "energy_above_hull_meV_per_atom": 49, "band_gap_eV": 0.0, "band_gap_with_spin_orbit_eV": 0.0, "magnetic_order": "none"}, "notes_on_the_results": {"notes": ["When HSE06 is made self-consistent with spin–orbit coupling, there is still no gap."]}, "run_times": {"this_property": ["HSE06 single point with band energies (16 atoms, 40 k-points, bands at 10 k-points): 27 s on 32 vCPUs (AMD EPYC).", "HSE06 single point (16 atoms, 40 k-points): 16 s on 32 vCPUs (AMD EPYC).", "r²SCAN+SOC single point with band energies (16 atoms, 80 k-points, with a search for the band edges over many further k-points): 93 s on 16 vCPUs (Intel Xeon).", "HSE06+SOC single point with band energies (16 atoms, 40 k-points, bands at 4 k-points): 13 min on 8 vCPUs (AMD EPYC).", "r²SCAN single point (16 atoms, 24 k-points): 15 s on 4 vCPUs (AMD EPYC).", "r²SCAN single point (16 atoms, 240 k-points): 30 s on 16 vCPUs (Intel Xeon).", "r²SCAN single point with band energies (16 atoms, 108 k-points, bands at 130 k-points): 54 s on 16 vCPUs (Intel Xeon).", "Together these used 2.9 vCPU-hours."]}}